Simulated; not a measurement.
{"formula": "Ag2F5", "space_group": "P-1", "property": "surface energy and band edges", "of": {"face": "(0 0 1)", "terminations": ["F, with F at 0.11 Å and 2 Ag at 0.97 Å beneath it as cut", "F, with F at 0.45 Å and F at 0.73 Å beneath it as cut"]}, "method": {"name": "r²SCAN on a slab", "program": "dft"}, "notes": ["The cut breaks 5.7 Ag–F (2.03 to 2.16 Å) bonds per nm², besides 5.7 Ag–F (2.61 to 2.62 Å) contacts, for the two new faces together.", "The slab's two sides differ, so its energy and stress are their means, and any pair of numbers is in the order of the terminations.", "The slab is bare and stoichiometric. A learned potential (PET-OMat) chose its cut.", "The remaining notes are on the crystal's structure and ground state.", "r²SCAN can choose the wrong magnetic order, or give one to a crystal that really has none."], "caution": "Some of these results are doubtful; see the notes after them.", "structure": {"cell": {"a": 4.923, "b": 7.373, "c": 11.178, "alpha": 88.72, "beta": 90.75, "gamma": 105.72}, "sites": [["Ag", "1a", 0, 0, 0], ["Ag", "1b", 0, 0, 0.5], ["Ag", "1c", 0, 0.5, 0], ["Ag", "1g", 0, 0.5, 0.5], ["Ag", "2i", 0.455, 0.2876, 0.2672], ["Ag", "2i", 0.4561, 0.7786, 0.2517], ["F", "2i", 0.0151, 0.6594, 0.6355], ["F", "2i", 0.069, 0.7766, 0.9234], ["F", "2i", 0.1164, 0.6256, 0.1599], ["F", "2i", 0.1639, 0.7304, 0.4079], ["F", "2i", 0.2103, 0.0551, 0.6595], ["F", "2i", 0.3092, 0.1677, 0.9133], ["F", "2i", 0.3439, 0.0497, 0.1845], ["F", "2i", 0.3878, 0.1457, 0.4191], ["F", "2i", 0.4414, 0.4749, 0.6483], ["F", "2i", 0.47, 0.5724, 0.8803]], "relaxed_in": "r²SCAN", "starting_structure": "a measured one from the Crystallography Open Database", "slab": {"atoms": 56, "thickness_A": 22.4, "surface_cell": {"a": 4.92, "b": 7.37, "gamma": 105.7}}}, "values": {"mean_surface_energy_J_per_m2": null, "ionisation_energy_eV": null, "electron_affinity_eV": null}, "ground_state": {"method": "r²SCAN", "program": "dft", "energy_above_hull_meV_per_atom": 0, "magnetic_order": "ferrimagnetic"}, "notes_on_the_results": {"notes": ["As cut, the slab has an electric field inside, from a polar cut or from charge that passes between its sides, and it wasn't relaxed. Another termination of this face needn't have one. Such a field tilts a slab's levels, and makes its energy depend on its thickness. So its figures are unreliable, and none is given as a value.", "The remaining notes are on the crystal's structure and ground state.", "Its opposed Ag moments are equal, as in an antiferromagnet, and it counts as ferrimagnetic only because no symmetry relates their sites.", "Against the structure on which the magnetic orders were first compared, the lowest one's relaxation strains the crystal by up to 1.1% and shifts atoms by up to 0.15 Å.", "Without a U, the gap in r²SCAN of a compound with moments on an open d shell can be several times too narrow."], "on_the_method": {"known_error": "None applies, since it gives no value."}}, "run_times": {"this_property": ["The learned potential PET-OMat, first guess at the structure, which DFT may not use (28 atoms): 16 s on 4 vCPUs (AMD EPYC).", "The learned potential PET-OMat, screening and relaxations of candidate slabs, 4 runs: from 2.5 min (at most 96 atoms, 1 face) to 8.0 min (at most 96 atoms, 14 faces) on 16 vCPUs, summing to 20 min.", "r²SCAN relaxation in a fixed cell, 10 runs (spin-polarised, cell with vacuum): from 58 s (28 atoms, 15 k-points, 8 steps) to 8.8 min (56 atoms, 40 k-points, 11 steps) on 16 vCPUs (AMD EPYC), summing to 39 min.", "r²SCAN relaxation in a fixed cell (140 atoms, 20 k-points, spin-polarised, cell with vacuum, 8 steps): 10 min on 32 vCPUs (AMD EPYC).", "r²SCAN single point, 20 runs (spin-polarised): from 28 s (28 atoms, 96 k-points) to 8.3 min (56 atoms, 88 k-points, cell with vacuum) on 16 vCPUs, summing to 78 min.", "r²SCAN single point, 3 runs (140 atoms, 40 k-points, spin-polarised, cell with vacuum): 12 to 25 min each on 32 vCPUs (Intel Xeon), summing to 52 min.", "r²SCAN single point with band energies, 3 runs (spin-polarised): from 12 s (28 atoms, 24 k-points, bands at 1 k-point) to 7.5 min (140 atoms, 8 k-points, bands at 17 k-points, cell with vacuum) on 16 vCPUs (AMD EPYC), summing to 8.1 min.", "HSE06 single point with band energies (28 atoms, 24 k-points, bands at 4 k-points, spin-polarised): 2.1 min on 16 vCPUs (AMD EPYC).", "HSE06 single point, 3 runs (spin-polarised, cell with vacuum): from 3.3 min (28 atoms, 15 k-points) to 19 min (84 atoms, 6 k-points) on 16 vCPUs (AMD EPYC), summing to 40 min.", "Together these used 83 vCPU-hours.", "These runs were for 5 cuts of its faces together."]}}